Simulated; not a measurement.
{"formula": "HfTi3Bi3", "space_group": "R-3", "property": "orbital make-up of the electronic states", "method": {"name": "r²SCAN, with Löwdin's projections of the states", "program": "our DFT code", "known_error": "In our tests on 61 crystals, our DFT code and VASP agreed within 0.05 eV on a centre and 1 point on a share nine times in ten, but another choice of orbitals often changes a share by 10 to 60% of itself, and typically moves a centre by 0.1 eV, or by 0.3 for an early metal's d and 0.7 for a metal's p."}, "notes": ["Our DFT code projects the states on free atoms' orbitals, made orthogonal by Löwdin's method, and our own script averages over energy, so counts and shares are approximate.", "A shell's centre is the mean energy of the middle 80% of its filled states, over all its element's atoms, and its marks are the means around their 10% and 90% points. Its count includes its share of the bonds, so a formally empty shell has one too.", "Energies are from the Fermi level, and states are counted down to −17 eV. A shell may have gaps between its marks, so its centre is a mean and needn't be a level. Weight in a distant band can pull a mark far out, and the centre too.", "Densities of states are of both spins, and are converged to about 5%, except beside narrow peaks and in dips. Those at the Fermi level are averaged over about 0.1 eV, so beside a steep edge they take in its tail.", "The rest of the states lies in shells that aren't named, such as most elements' outer s, or in no orbital, as between the atoms. Most metals' empty p shells aren't projected on, so their neighbours' counts and shares take in part of that weight.", "These states are calculated without spin–orbit coupling, which would split Bi 6p and Hf 5d.", "The remaining notes are on the crystal's structure and ground state.", "r²SCAN can give a metal moments that are too large, or that the real one lacks, and can choose the wrong order."], "values": {"filled_shells": {"Hf 5d": {"electrons_per_atom": 3.1, "centre_eV": -2.13, "lower_mark_eV": null, "upper_mark_eV": -0.5}, "Ti 3d": {"electrons_per_atom": 2.9, "centre_eV": -1.46, "lower_mark_eV": -3.6, "upper_mark_eV": -0.4}, "Bi 6s": {"electrons_per_atom": 1.7, "centre_eV": -11.29, "lower_mark_eV": -12.1, "upper_mark_eV": -7.9}, "Bi 6p": {"electrons_per_atom": 3.7, "centre_eV": -2.97, "lower_mark_eV": -4.9, "upper_mark_eV": -1.2}}, "states_at_the_fermi_level_per_eV_per_atom": 0.44, "mean_states_per_eV_per_atom_in_ranges_from_the_fermi_level": {"−1.5 to 0 eV": 0.79, "−0.3 to 0 eV": 0.39, "0 to 0.3 eV": 0.46, "0 to 1.5 eV": 1.02}, "shares_at_the_fermi_level_percent": {"Ti 3d": 57, "Hf 5d": 20, "Bi 6p": 17, "Bi 6s": 1, "the rest": 5}, "states_at_the_fermi_level_per_eV_per_atom_of_its_element": {"Hf 5d": 0.62, "Ti 3d": 0.59, "Bi 6s": 0.016, "Bi 6p": 0.17}}, "structure": {"cell": {"a": 8, "c": 18.325}, "sites": [["Hf", "6c", 0, 0, 0.1622], ["Ti", "18f", 0.0036, 0.2394, 0.5561], ["Bi", "18f", 0.0097, 0.4047, 0.4042]], "relaxed_in": "r²SCAN", "starting_structure": "a calculated one from the Alexandria database"}, "ground_state": {"method": "r²SCAN", "program": "our DFT code", "energy_above_hull_meV_per_atom": 68, "magnetic_order": "ferromagnetic"}, "notes_on_the_results": {"notes": ["Part of Hf 5d lies far down, among the s bands, which pull its lower mark down to −7.1 eV, so that isn't given as a value.", "Within 1.5 eV of the Fermi level the density of states, per eV and atom and averaged over about 0.1 eV, is highest (1.44) at the upper end of that range. Within 1.5 eV of the Fermi level it is lowest (0.34) at −0.15 eV."]}, "run_times": {"this_property": ["Our DFT code, r²SCAN single point with density of states (14 atoms, 6×6×6 k-mesh, 10×10×10 k-mesh for the density of states, spin-polarised): 2.4 min on 16 vCPUs (Intel Xeon)."]}}